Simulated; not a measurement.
{"material": "Pd₂As on BAs(110)", "family": "metallic compounds on III–V and II–VI semiconductors", "design": {"semiconductor": "BAs", "face": "(110)", "contact": "Pd2As"}, "name": "Pd₂As on BAs(110)", "semiconductor": "BAs", "semiconductor_face": "(110)", "contact": "Pd2As", "contact_structure": "relaxed from COD 9012381", "contact_space_group": "Cmc2_1", "spin": "none, so any magnetic order is left out", "terminating_element": null, "segregated_element": null, "method": "Periodic cells of alternating semiconductor and contact, each with two interfaces and its own orientation of the contact, which takes the strain. The learned potential PET-MAD chose each cell's endings and arrangement. Our DFT code then relaxed all but the semiconductor's middle in r²SCAN (PAW, 480 eV). A barrier joins r²SCAN's Fermi level to the bulk's HSE06 band edges through the electrostatic potential in that middle, with spin–orbit coupling in the valence edge. It and the interface energy are means of the cell's two interfaces. The interface energy is against the bulk semiconductor and the strained contact, whose strain energy is the learned potential's, at the chemical potentials given, which are in the middle of any range that is left free, and against the pure element for any added atoms. That with no reservoir has each cell at the potentials that favour it least, of those that the two crystals allow. A relaxation has settled once its forces are under 0.12 eV/Å and the next step promises under 0.03 eV, or once they are under 0.35 eV/Å and two steps have gained under 0.03 eV.", "check_against_measurements": {"summary": "This method failed its comparison with measurements on such contacts. Against 47 published barriers of cleanly laid contacts on III–V crystals, nearly all pure metals and two on an antimony-covered face, it was 0.30 eV off (root mean square), and 0.19 eV too low on average. The difference between two contacts on one crystal was 0.22 eV off, which is worse than the 0.17 eV of predicting none, though the difference between two semiconductors under one metal did beat that. These compounds, the ordered alloys and interface energies are unchecked. So these values are this method's, and aren't known to be a real contact's.", "properties": {}}, "notes": ["with one cell, the barrier is that of the arrangement found, and another search could give a different one", "arsenic's chemical potential is against its layers as r²SCAN relaxed them, which lie much further apart than in grey arsenic", "every interface is clean and at 0 K; the search lets the outer 3 to 4 Å of each crystal mix, which for a reactive metal can take up most or all of the contact, as that may be only 11 Å thick", "the search is short and can miss the lowest arrangement, and the barriers have no image lowering or band bending", "the k-mesh is shifted to leave out the zone's centre, so states at a band's very edge aren't sampled; a negative barrier means that the Fermi level lies in the band, and its size is rough", "VASP supplied the band edges' small steps from the k-mesh to the true extrema, and the spin–orbit shift"], "caution": "Some of these results are doubtful; see the notes after them.", "electron_barrier_eV": 1.45, "hole_barrier_eV": 0.32, "hse06_band_gap_eV": 1.76, "interface_energy_J_per_m2": 1.06, "interface_energy_with_no_reservoir_J_per_m2": 1.1, "values_are": "means over the cells", "cells_without_a_result": 0, "barrier_standard_error_eV": 0.14, "barrier_standard_error_is": "from the 0.14 eV by which such a contact's cells usually scatter", "chemical_potentials_against_the_elements_eV": {"B": -0.1, "As": -0.1, "Pd": -0.52}, "cells": [{"contact_face": "(010)", "contact_strains_percent": [3.0, -5.9], "area_angstrom2": 64.8, "formula": "As72B50Pd38", "electron_barrier_eV": 1.45, "hole_barrier_eV": 0.32, "interface_energy_J_per_m2": 1.06, "rough_electron_barriers_at_the_semiconductors_upper_and_lower_faces_from_the_field_in_its_middle_eV": [1.33, 1.56], "k_mesh": [4, 4, 1], "largest_force_eV_per_angstrom": 0.053, "relaxation_settled": true, "thickest_mixed_layer_angstrom": 0.0, "contact_atoms": 58, "contact_atoms_over_3.6_angstrom_from_the_semiconductors": 41, "structure_from_the_learned_potential": {"lattice_angstrom": [[6.769, 0.0, 0.0], [0.0, 9.573, 0.0], [-0.198, -1.993, 36.416]], "species": ["Pd", "Pd", "Pd", "As", "As", "As", "Pd", "Pd", "Pd", "Pd", "As", "Pd", "As", "Pd", "As", "As", "As", "As", "B", "B", "B", "As", "B", "As", "B", "As", "B", "B", "As", "B", "As", "As", "B", "As", "As", "B", "B", "B", "As", "B", "As", "B", "As", "B", "As", "B", "As", "B", "As", "B", "As", "B", "As", "B", "As", "B", "As", "B", "As", "B", "As", "B", "As", "B", "As", "B", "As", "B", "As", "B", "As", "B", "As", "B", "As", "B", "As", "B", "As", "B", "As", "B", "As", "B", "As", "B", "As", "B", "As", "B", "As", "B", "As", "As", "As", "B", "B", "As", "As", "B", "B", "B", "B", "As", "B", "As", "B", "As", "As", "As", "B", "As", "As", "B", "B", "As", "Pd", "As", "Pd", "As", "As", "Pd", "Pd", "Pd", "Pd", "Pd", "Pd", "As", "Pd", "As", "As", "Pd", "Pd", "Pd", "Pd", "Pd", "As", "As", "As", "Pd", "Pd", "Pd", "Pd", "Pd", "Pd", "Pd", "Pd", "Pd", "As", "As", "As", "As", "As", "As", "Pd", "Pd", "Pd", "Pd", "Pd", "Pd"], "cartesian_positions_angstrom": [[5.741, 3.137, -14.004], [5.873, 6.818, -14.009], [5.826, 0.127, -13.894], [1.594, 9.521, -13.755], [1.559, 6.591, -13.49], [1.385, 3.054, -13.284], [3.406, 1.612, -13.146], [3.507, 8.124, -12.968], [3.138, 4.655, -12.425], [0.24, 4.993, -12.141], [4.928, 6.183, -11.849], [0.895, 1.102, -11.727], [5.035, 0.801, -11.517], [1.852, 6.976, -10.87], [0.044, 8.542, -10.224], [3.314, 3.519, -10.226], [3.631, 8.592, -10.216], [6.71, 3.582, -10.155], [5.165, 7.252, -10.1], [5.025, 2.367, -10.093], [1.596, 2.37, -10.095], [1.686, 5.986, -8.548], [3.375, 4.78, -8.53], [5.084, 5.987, -8.478], [6.759, 4.791, -8.458], [1.692, 1.196, -8.433], [0.014, 9.568, -8.42], [3.403, 0.044, -8.419], [5.096, 1.224, -8.382], [1.691, 7.167, -6.812], [3.391, 3.607, -6.789], [3.381, 8.363, -6.781], [5.072, 7.167, -6.77], [6.766, 8.358, -6.766], [0.01, 3.608, -6.759], [1.701, 2.406, -6.753], [5.088, 2.421, -6.722], [0.002, -0.008, -5.077], [5.076, 5.983, -5.074], [0.006, 4.794, -5.07], [5.077, 1.194, -5.066], [3.381, -0.006, -5.081], [1.697, 5.989, -5.091], [3.384, 4.789, -5.082], [1.694, 1.198, -5.074], [1.692, 2.393, -3.384], [0.0, 8.376, -3.384], [1.692, 7.18, -3.384], [0.0, 3.59, -3.384], [5.077, 2.393, -3.384], [3.384, 8.376, -3.384], [5.077, 7.18, -3.384], [3.384, 3.59, -3.384], [3.384, 4.786, -1.692], [1.692, 1.197, -1.692], [3.384, 0.0, -1.692], [1.692, 5.983, -1.692], [0.0, 4.786, -1.692], [5.077, 1.197, -1.692], [0.0, 0.0, -1.692], [5.077, 5.983, -1.692], [5.077, 7.18, 0.0], [3.384, 3.59, 0.0], [5.077, 2.393, 0.0], [3.384, 8.376, 0.0], [1.692, 7.18, 0.0], [0.0, 3.59, 0.0], [1.692, 2.393, 0.0], [0.0, 8.376, 0.0], [0.0, 0.0, 1.692], [5.077, 5.983, 1.692], [0.0, 4.786, 1.692], [5.077, 1.197, 1.692], [3.384, 0.0, 1.692], [1.692, 5.983, 1.692], [3.384, 4.786, 1.692], [1.692, 1.197, 1.692], [1.692, 2.393, 3.384], [0.0, 8.376, 3.384], [1.692, 7.18, 3.384], [0.0, 3.59, 3.384], [5.077, 2.393, 3.384], [3.384, 8.376, 3.384], [5.077, 7.18, 3.384], [3.384, 3.59, 3.384], [3.382, 4.788, 5.068], [1.691, 1.198, 5.082], [3.38, -0.004, 5.08], [1.691, 5.984, 5.088], [-0.0, 4.783, 5.078], [5.075, 1.193, 5.076], [-0.0, -0.003, 5.067], [5.075, 5.981, 5.075], [6.762, 8.372, 6.746], [3.386, 3.589, 6.751], [5.07, 7.177, 6.765], [5.074, 2.393, 6.764], [6.766, 3.588, 6.773], [3.379, 8.374, 6.775], [1.694, 2.392, 6.784], [1.685, 7.185, 6.793], [0.006, 0.004, 8.401], [3.375, 4.803, 8.42], [5.081, 5.992, 8.465], [6.751, 4.785, 8.46], [5.078, 1.193, 8.458], [3.377, 0.0, 8.46], [1.675, 5.967, 8.491], [1.686, 1.179, 8.482], [3.361, 3.501, 10.051], [5.133, 7.264, 10.095], [6.746, 3.588, 10.155], [6.762, 8.49, 10.12], [5.07, 2.392, 10.151], [1.612, 2.355, 10.167], [3.49, 8.453, 10.188], [1.716, 6.92, 10.795], [5.264, 6.246, 11.859], [0.554, 0.549, 11.801], [3.088, 5.133, 11.883], [5.039, 1.372, 11.994], [0.337, 4.789, 12.238], [2.224, 2.62, 12.317], [3.165, 9.428, 12.333], [5.527, 2.902, 13.866], [5.534, 9.078, 13.869], [5.422, 6.239, 14.231], [1.278, 9.273, 14.153], [3.149, 4.486, 14.304], [1.151, 6.04, 14.456], [1.197, 2.799, 14.494], [3.06, 7.665, 14.715], [3.298, 1.27, 14.696], [-0.119, 4.384, 15.959], [0.252, 7.802, 15.976], [-0.012, 1.158, 15.913], [4.723, 2.709, 16.41], [4.597, 5.891, 16.47], [4.704, 9.088, 16.238], [2.267, 2.922, 16.783], [2.188, 5.807, 16.809], [2.293, 9.486, 16.999], [6.523, 2.812, 18.312], [6.428, 6.058, 18.189], [6.348, 9.316, 18.302], [4.08, 4.384, 18.499], [4.029, 7.613, 18.21], [4.062, 1.442, 18.581], [1.533, 4.441, 18.934], [1.508, 7.701, 18.68], [1.55, 1.271, 19.038], [4.927, 2.867, 20.537], [4.943, 6.065, 20.332], [4.905, 9.327, 20.435], [0.611, 2.961, 21.001], [0.714, 6.129, 20.725], [0.728, 9.214, 20.854], [3.079, 4.441, 21.132], [3.146, 7.638, 20.857], [2.984, 1.408, 21.18]]}, "structure_relaxed_in_r2scan": {"lattice_angstrom": [[6.769, 0.0, 0.0], [0.0, 9.573, 0.0], [-0.207, -1.955, 36.474]], "species": ["Pd", "Pd", "Pd", "As", "As", "As", "Pd", "Pd", "Pd", "Pd", "As", "Pd", "As", "Pd", "As", "As", "As", "As", "B", "B", "B", "As", "B", "As", "B", "As", "B", "B", "As", "B", "As", "As", "B", "As", "As", "B", "B", "B", "As", "B", "As", "B", "As", "B", "As", "B", "As", "B", "As", "B", "As", "B", "As", "B", "As", "B", "As", "B", "As", "B", "As", "B", "As", "B", "As", "B", "As", "B", "As", "B", "As", "B", "As", "B", "As", "B", "As", "B", "As", "B", "As", "B", "As", "B", "As", "B", "As", "B", "As", "B", "As", "B", "As", "As", "As", "B", "B", "As", "As", "B", "B", "B", "B", "As", "B", "As", "B", "As", "As", "As", "B", "As", "As", "B", "B", "As", "Pd", "As", "Pd", "As", "As", "Pd", "Pd", "Pd", "Pd", "Pd", "Pd", "As", "Pd", "As", "As", "Pd", "Pd", "Pd", "Pd", "Pd", "As", "As", "As", "Pd", "Pd", "Pd", "Pd", "Pd", "Pd", "Pd", "Pd", "Pd", "As", "As", "As", "As", "As", "As", "Pd", "Pd", "Pd", "Pd", "Pd", "Pd"], "cartesian_positions_angstrom": [[5.77, 3.088, -14.0], [5.859, 6.727, -14.037], [5.786, 0.084, -13.906], [1.556, 9.454, -13.735], [1.536, 6.417, -13.66], [1.409, 3.063, -13.333], [3.347, 1.563, -13.203], [3.415, 7.93, -13.063], [3.067, 4.768, -12.353], [0.239, 5.008, -12.107], [4.945, 6.166, -11.836], [0.8, 1.092, -11.72], [5.012, 0.87, -11.564], [1.851, 7.02, -10.818], [0.056, 8.531, -10.191], [3.315, 3.523, -10.227], [3.635, 8.626, -10.251], [6.712, 3.574, -10.158], [5.157, 7.268, -10.112], [5.022, 2.379, -10.107], [1.602, 2.35, -10.129], [1.679, 5.981, -8.544], [3.368, 4.778, -8.526], [5.079, 5.99, -8.479], [6.759, 4.786, -8.457], [1.697, 1.2, -8.432], [0.021, 9.573, -8.412], [3.41, 0.036, -8.438], [5.095, 1.228, -8.39], [1.692, 7.164, -6.815], [3.389, 3.609, -6.784], [3.383, 8.365, -6.786], [5.073, 7.17, -6.77], [6.77, 8.36, -6.76], [0.007, 3.607, -6.756], [1.702, 2.413, -6.754], [5.086, 2.421, -6.727], [0.002, -0.004, -5.073], [5.077, 5.985, -5.075], [0.006, 4.796, -5.069], [5.076, 1.194, -5.067], [3.382, -0.004, -5.084], [1.696, 5.989, -5.091], [3.386, 4.792, -5.08], [1.694, 1.199, -5.075], [1.692, 2.393, -3.384], [0.0, 8.376, -3.384], [1.692, 7.18, -3.384], [0.0, 3.59, -3.384], [5.077, 2.393, -3.384], [3.384, 8.376, -3.384], [5.077, 7.18, -3.384], [3.384, 3.59, -3.384], [3.384, 4.786, -1.692], [1.692, 1.197, -1.692], [3.384, 0.0, -1.692], [1.692, 5.983, -1.692], [0.0, 4.786, -1.692], [5.077, 1.197, -1.692], [0.0, 0.0, -1.692], [5.077, 5.983, -1.692], [5.077, 7.18, 0.0], [3.384, 3.59, 0.0], [5.077, 2.393, 0.0], [3.384, 8.376, 0.0], [1.692, 7.18, 0.0], [0.0, 3.59, 0.0], [1.692, 2.393, 0.0], [0.0, 8.376, 0.0], [0.0, 0.0, 1.692], [5.077, 5.983, 1.692], [0.0, 4.786, 1.692], [5.077, 1.197, 1.692], [3.384, 0.0, 1.692], [1.692, 5.983, 1.692], [3.384, 4.786, 1.692], [1.692, 1.197, 1.692], [1.692, 2.393, 3.384], [0.0, 8.376, 3.384], [1.692, 7.18, 3.384], [0.0, 3.59, 3.384], [5.077, 2.393, 3.384], [3.384, 8.376, 3.384], [5.077, 7.18, 3.384], [3.384, 3.59, 3.384], [3.38, 4.789, 5.071], [1.689, 1.198, 5.082], [3.379, -0.004, 5.083], [1.688, 5.983, 5.086], [-0.004, 4.784, 5.078], [5.072, 1.195, 5.075], [-0.003, -0.002, 5.068], [5.071, 5.98, 5.074], [6.757, 8.365, 6.746], [3.38, 3.593, 6.758], [5.064, 7.172, 6.764], [5.068, 2.392, 6.764], [6.761, 3.586, 6.769], [3.376, 8.372, 6.779], [1.692, 2.397, 6.784], [1.684, 7.176, 6.797], [0.001, 0.005, 8.398], [3.359, 4.798, 8.448], [5.084, 5.993, 8.472], [6.757, 4.787, 8.458], [5.075, 1.199, 8.461], [3.371, -0.004, 8.477], [1.671, 5.972, 8.49], [1.676, 1.185, 8.477], [3.347, 3.483, 10.081], [5.144, 7.297, 10.096], [6.748, 3.601, 10.152], [6.788, 8.506, 10.116], [5.077, 2.408, 10.156], [1.556, 2.283, 10.238], [3.487, 8.455, 10.207], [1.71, 6.919, 10.792], [5.277, 6.263, 11.851], [0.678, 0.572, 11.777], [3.101, 5.166, 11.901], [5.147, 1.378, 11.974], [0.339, 4.797, 12.253], [2.294, 2.681, 12.351], [3.247, 9.472, 12.344], [5.506, 2.876, 13.907], [5.57, 9.038, 13.859], [5.419, 6.175, 14.219], [1.299, 9.282, 14.214], [3.145, 4.479, 14.363], [1.183, 6.091, 14.459], [1.169, 2.808, 14.466], [3.108, 7.679, 14.625], [3.272, 1.269, 14.696], [-0.063, 4.433, 15.965], [0.119, 7.764, 16.032], [-0.038, 1.151, 15.924], [4.719, 2.78, 16.369], [4.68, 6.028, 16.493], [4.681, 9.179, 16.285], [2.24, 2.893, 16.773], [2.235, 5.935, 16.793], [2.27, 9.379, 16.932], [6.479, 2.793, 18.274], [6.466, 6.05, 18.266], [6.422, 9.31, 18.351], [4.094, 4.39, 18.402], [4.077, 7.664, 18.328], [4.038, 1.345, 18.496], [1.553, 4.418, 18.863], [1.546, 7.687, 18.796], [1.547, 1.268, 19.006], [4.937, 2.823, 20.447], [4.945, 6.044, 20.368], [4.918, 9.295, 20.452], [0.607, 2.937, 20.913], [0.73, 6.092, 20.799], [0.741, 9.227, 20.928], [3.106, 4.405, 21.032], [3.139, 7.61, 20.938], [3.032, 1.378, 21.15]]}}], "notes_on_the_results": {"notes": ["at hole barriers under 0.23 eV the Fermi level is inside r²SCAN's own valence band, whose holes may hold the barrier up"]}, "run_times": ["structure search with the learned potential PET-MAD (160 atoms): 915 s on 16 vCPUs (AMD EPYC).", "r²SCAN relaxation in our DFT code (160 atoms): 332 s on 16 vCPUs (AMD EPYC).", "r²SCAN single point in our DFT code (160 atoms): 854 s on 16 vCPUs (AMD EPYC)."]}